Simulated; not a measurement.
{"formula": "WSe2", "space_group": "P6_3/mmc", "property": "point defect", "of": {"defect": "As on W's site"}, "method": {"name": "r²SCAN+rVV10 supercell at one k-point, searched from several starting structures in PBEsol, corrected for its size, and set against HSE06's band edges, with the energies of the states that are stable or nearly so from a larger supercell of 114 atoms", "program": "VASP 6.6.1, with our DFT code for the band edges and the permittivity, and pydefect 0.10.1 for the correction", "known_error": "This sort of defect wasn't checked systematically, but donors' levels deeper than 0.1 eV were 0.4 eV from measured ones on average, and anion vacancies' 0.6 eV; formation energies were 0.5 eV off for Schottky and Frenkel pairs, nearly all in halides, and a like calculation of neutral oxygen vacancies was 0.8 eV off; those tests had no larger supercell."}, "notes": ["Charges from +1 to −3 were calculated, in a supercell of 54 atoms whose images lie 9.9 Å apart. There, at one mean-value k-point, away from Γ, VASP relaxed 23 defect structures with PBEsol, and then, with r²SCAN+rVV10, the best at each charge that the defect held. A relaxation stops, often at its first step in the second functional, once it is predicted to gain under 4 meV more in the first or 8 meV in the second, and that gain is counted. One that runs out of steps may have up to 50 meV left. The size correction (after Kumagai and Oba) uses a static permittivity of 6.4 to 14.6 by axis.", "Only the nearest neighbours are listed, so longer bonds may be left out.", "The remaining notes are on the crystal's structure and ground state.", "The gap in r²SCAN+rVV10 is typically 20 to 30% too narrow, by our tests."], "caution": "Some of these results are doubtful; see the notes after them.", "values": {"host_band_gap_eV": 1.5, "stable_charges": [0, -1], "further_charges_may_be_stable": true, "transition_levels": [{"charges": "0/-1", "above_valence_band_eV": 0.53, "below_conduction_band_eV": 0.98}], "formation_energy_with_fermi_level_at_valence_band_top_eV": {"+1": 2.93, "0": 2.87, "-1": 3.4}, "formation_energy_with_fermi_level_in_mid_gap_eV": 2.65, "growth_for_these_energies": {"favours_the_defect": "most", "chemical_potentials_from_elements_at_0_K_eV": {"As": -0.34, "W": -1.84}, "in_equilibrium_with": ["elemental Se", "solid As₂Se₃ from the Materials Project"]}, "unpaired_electrons": {"0": 1, "-1": 0}, "capture_of_a_carrier": {"charge_before": 0, "captures": "electron", "zero_phonon_line_eV": 0.98, "relaxation_energy_eV": 0.02, "mean_phonon_energy_meV": null, "huang_rhys_factor": null, "classical_barrier_to_nonradiative_capture_eV": null, "emission_peak_if_radiative_eV": 0.95, "emission_width_at_300_K_eV": 0.08}}, "structure": {"cell": {"a": 3.3, "c": 13.149}, "sites": [["W", "2c", "1/3", "2/3", 0.25], ["Se", "4f", "1/3", "2/3", 0.6233]], "relaxed_in": "r²SCAN+rVV10", "starting_structure": "a measured one from the Crystallography Open Database"}, "ground_state": {"method": "r²SCAN+rVV10", "program": "our DFT code", "energy_above_hull_meV_per_atom": 0, "magnetic_order": "none"}, "notes_on_the_results": {"notes": ["Aligned by the mean electrostatic potential, HSE06's valence-band top lies 0.18 eV below r²SCAN+rVV10's, and its conduction-band bottom 0.20 eV above r²SCAN+rVV10's, whose gap is 1.12 eV with the supercell's settings. These values leave out spin–orbit coupling, which narrows the ground state's gap by 0.08 eV. Unless it is said below, a deep level stays put while those edges move, so its depth changes by that edge's shift.", "With r²SCAN+rVV10, VASP also relaxed the states that are stable or nearly so in a larger supercell, of 114 atoms whose images lie 14.4 Å apart, and corrected them likewise. That changed their energies by +0.13 eV at +1, −0.03 eV at 0, −0.13 eV at −1, −0.15 eV at −2 and −0.07 eV at −3. The results include those changes, while the structures, the relaxation that follows a capture and any other state's energy are the first cell's. Counting from the valence-band top, the first cell alone gave (+1/0) at 0.10 eV; (0/−1) at 0.62 eV; (−1/−2) at 1.38 eV. Not all of that is settled. A still larger cell might move the formation energy by up to as much again, either way.", "No positive state was found to be stable in the gap (though the crossing (+1/0) lies only 0.06 eV inside the valence band).", "At a charge of 0, with one unpaired electron and 80% of the atoms' spin on four W, it has 6 Se at 2.51 to 3.03 Å and 2 W at 2.86 Å, where W had 6 Se at 2.53 Å, and lies 0.6 Å off the site. At a charge of −1, it has 6 Se at 2.51 to 2.97 Å and 2 W at 2.88 Å, where W had 6 Se at 2.53 Å, and lies 0.6 Å off the site. At a charge of −2, with one unpaired electron and 65% of the atoms' spin on two W, it has 6 Se at 2.53 to 2.98 Å and 2 W at 2.89 Å, where W had 6 Se at 2.53 Å, and lies 0.6 Å off the site.", "At a charge of −3 it or the atoms near it can rearrange, but the best such structure that was found misses being stable by 0.31 eV where it comes nearest: it has 6 Se at 2.55 to 2.93 Å and 2 W at 2.92 to 2.97 Å, where W had 6 Se at 2.53 Å, and lies 0.5 Å off the site.", "At a charge of 0 the defect can capture an electron from the conduction-band bottom, which frees 0.98 eV. The atoms then move, by 1.5 amu^½ Å in mass-weighted distance, and give 0.02 eV to phonons, so the emission peaks at 0.95 eV. They relax too little within the cell for the phonons' energy to be told from noise, but by a classical estimate the band is 0.08 eV wide at half its height at 300 K. As it came, that energy is 25 meV, for a Huang–Rhys factor of 0.9, which is only for information. The two states' parabolas cross 10.4 eV up, which is the classical barrier to capture without light. Any error in HSE06's gap passes into these energies. With so little relaxation the barrier can't be told from noise either. In our tests in GaN, this method's emission peaks were 0.15 to 0.9 eV too low.", "At a charge of −2 the last electron lies on the host, is repelled by the defect, and is bound by less than the conduction-band bottom moves from r²SCAN to HSE06, so that charge isn't counted. Whether a charge more negative than −1 is stable isn't known, since that turns on an energy that this method can't give.", "These numbers aren't settled, and are only for information. With the Fermi level at the valence-band top, the formation energy came out at 4.76 eV at a charge of −2 and 6.57 eV at −3. Counted from the valence-band top, the runs put the level (−1/−2) at 1.36 eV.", "The functionals r²SCAN+rVV10, HSE06 and DD-RSH-CAM agree that this defect can turn negative (an acceptor level), and that it is stable at a charge of 0 and −1. A level counts here however deep it is, and needn't dope the crystal. Further charges may be stable in each. The one level that can be compared is (0/−1): r²SCAN+rVV10, HSE06 and DD-RSH-CAM put it 35%, 37% and 38% of the way up their gaps, and differ by 3% of the gap. These results aren't independent: each hybrid starts from r²SCAN+rVV10's structures and spins and tries no other charge, and r²SCAN+rVV10 takes HSE06's band edges.", "Across a series of dopants on W's site in this crystal, r²SCAN+rVV10, HSE06 and DD-RSH-CAM mostly agree on the trend of the levels that all three give as values. Among 15 dopants, 109 pairs of those levels have the same charges and lie at least 5% of the gap apart in some functional, and all three put 108 of these pairs in the same order. That leaves out any level that one of them doesn't settle, on which they may agree less. On whether a dopant can turn positive, negative, both or neither anywhere in the gap, they agree for 13 of the 15 whose stable charges all three give."]}, "run_times": {"this_property": ["Our DFT code, r²SCAN single point, 2 runs (6 atoms): 4 s (363 k-points) and 6 s (98 k-points) on 4 vCPUs.", "Our DFT code, r²SCAN single point with band energies, 3 runs (6 atoms): from 4 s (98 k-points, bands at 27 k-points) to 15 s (243 k-points, bands at 4 k-points) on 4 vCPUs, summing to 28 s.", "Our DFT code, HSE06 single point with band energies (6 atoms, 128 k-points, bands at 3 k-points): 21 s on 16 vCPUs (AMD EPYC).", "Our DFT code, r²SCAN DFPT Γ-point phonons, permittivity and Born charges with their ground state (6 atoms, 128 k-points, further k-points of its own for the field's response): 44 s on 4 vCPUs (AMD EPYC 9R45).", "pydefect, finite-size charge corrections, 34 runs: 2 to 4 s each on 4 vCPUs (AMD EPYC), summing to 95 s.", "Its runs, timed or not, include those on the perfect crystal, and any on an element, but not those behind its hull of competing phases."]}}